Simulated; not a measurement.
{"formula": "K2SiO3", "space_group": "P2_1/c", "property": "spin–orbit splittings at the band edges", "method": {"name": "r²SCAN with spin–orbit coupling", "program": "dft", "known_error": "In our tests on 11 semiconductors with no atom heavier than tellurium, r²SCAN's split-off energies were typically 5% under the measured ones (in Carrier and Wei, arXiv:cond-mat/0403409), while its gaps are usually too narrow, and its spin splittings have had only one test against measurement (Sakano et al., arXiv:1205.3005)."}, "notes": ["The bands, and so the gap, were made self-consistent with spin–orbit coupling, with no atom moved.", "The crystal has an inversion, which with time reversal keeps every level twofold, so no band's spins are split.", "Coordinates of k are in the reciprocal axes of the conventional cell.", "The remaining notes are on the crystal's structure and ground state.", "The gap in r²SCAN is typically 20 to 30% too narrow, by our tests."], "caution": "The crystal's structure or ground state is in some doubt; see the notes after the results.", "values": {"r²SCAN_gap_without_the_coupling_eV": 4.53, "r²SCAN_gap_with_the_coupling_eV": 4.53, "valence_top_at": "zone-boundary point k = (0, 0.5, 0.5)", "conduction_bottom_at": "Γ", "valence_spin_splitting_meV": 0, "valence_spin_splitting_coefficient_α_eV_Å": 0, "conduction_spin_splitting_meV": 0, "conduction_spin_splitting_coefficient_α_eV_Å": 0}, "structure": {"cell": {"a": 6.264, "b": 12.772, "c": 15.737, "beta": 107.32}, "sites": [["K", "4e", 0.022, 0.1144, 0.4186], ["K", "4e", 0.1102, 0.1177, 0.8604], ["K", "4e", 0.1147, 0.6978, 0.3007], ["K", "4e", 0.2723, 0.5846, 0.5284], ["K", "4e", 0.3442, 0.5048, 0.7795], ["K", "4e", 0.4232, 0.6428, 0.9978], ["Si", "4e", 0.1724, 0.1187, 0.6359], ["Si", "4e", 0.2728, 0.1515, 0.102], ["Si", "4e", 0.4688, 0.2461, 0.2863], ["O", "4e", 0.0628, 0.5848, 0.8519], ["O", "4e", 0.101, 0.063, 0.114], ["O", "4e", 0.1317, 0.235, 0.5837], ["O", "4e", 0.2771, 0.7312, 0.6573], ["O", "4e", 0.2851, 0.0399, 0.5824], ["O", "4e", 0.3066, 0.1958, 0.3373], ["O", "4e", 0.3501, 0.143, 0.7371], ["O", "4e", 0.3932, 0.1306, 0.0276], ["O", "4e", 0.47, 0.17, 0.1997]], "relaxed_in": "r²SCAN", "starting_structure": "a measured one from the Crystallography Open Database"}, "ground_state": {"method": "r²SCAN", "program": "dft", "energy_above_hull_meV_per_atom": 5, "magnetic_order": "none"}, "notes_on_the_results": {"notes": ["Without the coupling, neither edge is a threefold level that lies clear of the other bands, so no split-off energy is given.", "The remaining notes are on the crystal's structure and ground state.", "The crystal lies 5 meV per atom above another structure of this formula, one built by analogy with a form of K₂CoO₃, in space group Cmce."]}, "run_times": {"this_property": ["r²SCAN+SOC single point with band energies (72 atoms, 8 k-points, with a search for the band edges over many further k-points): 48 s on 16 vCPUs (AMD EPYC)."]}}